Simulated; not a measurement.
{"formula": "InCl3", "space_group": "C2/m", "property": "relaxed structure and ground state", "method": {"name": "r²SCAN+rVV10", "program": "dft", "in_general": "The crystal is relaxed with density functional theory in a plane-wave PAW code, using r²SCAN+rVV10, with spin. That is r²SCAN, a meta-GGA functional, with the nonlocal rVV10 term for dispersion forces. DFT starts from a learned potential's guess (PET-MAD or PET-OMat) where that lies near the starting structure, and from the starting structure too where the guess goes far. A few collinear magnetic orders are tried wherever a moment survives, and the relaxation keeps the starting symmetry unless such an order lowers it. All this is at 0 K, for perfectly ordered crystals, without zero-point energy, spin–orbit coupling or a Hubbard U."}, "values": {"volume_Å3_per_atom": 26.3, "density_g_per_cm3": 3.49, "formation_energy_eV_per_atom": -1.461, "cohesive_energy_eV_per_atom": 3.11, "band_gap_eV": 4.09, "least_direct_gap_eV": 4.16, "magnetic_order": "none"}, "structure": {"cell": {"a": 6.413, "b": 11.092, "c": 6.277, "beta": 109.52}, "sites": [["In", "4g", 0, 0.1664, 0], ["Cl", "4i", 0.2269, 0, 0.2457], ["Cl", "8j", 0.2458, 0.1751, 0.758]], "relaxed_in": "r²SCAN+rVV10", "starting_structure": "a calculated one from the Materials Cloud three-dimensional crystals database, as copied in the data set Massive Atomic Diversity", "before_relaxation": {"space_group": "C2/m", "cell": {"a": 6.454, "b": 11.174, "c": 6.597, "beta": 108.52}, "sites": [["In", "4g", 0, 0.1666, 0], ["Cl", "4i", 0.2167, 0, 0.2319], ["Cl", "8j", 0.2466, 0.1786, 0.7694]]}}, "notes_on_the_results": {"notes": ["Relaxed InCl₃: space group C2/m, 8 atoms in the primitive cell, 26.30 Å³ per atom, 3.49 g/cm³", "Neighbours: In has 6 Cl at 2.53 Å [InCl₆ octahedron, angles 86 to 93°]. Cl1 has 2 In at 2.53 Å (94° apart). Cl2 has 2 In at 2.53 Å (94° apart). The shortest In–In distance is 3.69 Å.", "The strongest bonds, judged by their lengths, form layers, and the shortest contact between those is Cl–Cl at 3.66 Å.", "Formation energy: −1.461 eV per atom, from fcc In (space group Fm-3m) and Cl₂ molecules.", "Magnetism: no moments survive from a start with parallel spins.", "Band gap (r²SCAN+rVV10): 4.09 eV, indirect, from the zone-boundary point k = (0, 1, 0) to Γ. The least direct gap is 4.16 eV, at Γ. Here k is in the reciprocal axes of the conventional cell."]}, "run_times": {"this_calculation": ["r²SCAN+rVV10 single point (8 atoms, 36 k-points, spin-polarised): 13 s on 4 vCPUs (AMD EPYC).", "r²SCAN+rVV10 relaxation (8 atoms, 36 k-points, 7 steps): 14 s on 4 vCPUs (AMD EPYC).", "r²SCAN+rVV10 relaxation (8 atoms, 192 k-points, 2 steps): 8 s on 16 vCPUs (AMD EPYC).", "r²SCAN+rVV10 single point with band energies (8 atoms, 40 k-points, bands at 118 k-points): 6 s on 16 vCPUs (AMD EPYC).", "r²SCAN+rVV10 single point with band energies (8 atoms, 40 k-points, bands at 20 k-points): 7 s on 4 vCPUs (AMD EPYC).", "Together these used 6.0 vCPU-minutes."]}}